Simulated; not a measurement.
{"material": "amorphous Zr₀.₉Ta₀.₁O₂.₀₅ on AlGaAs₂", "family": "amorphous insulators on silicon, germanium and other cubic channels", "design": {"channel": "AlGaAs2", "host": "Zr", "guest": "Ta", "share": 0.1, "nitrogen": 0}, "what": "one cell of amorphous Zr₀.₉Ta₀.₁O₂.₀₅", "formula": "Ta4Zr31O72", "method": "Quenched from the melt with the learned potential PET-MAD, which also gave the vibrations, and relaxed with its cell in r²SCAN (our DFT code). The gap with vibrations is from one snapshot, so its difference from the gap at rest is noisy. A gap is at Γ. It passes over one filled level for every 20 anions, and up to as many empty ones that are spread over fewer than ten atoms. The optical permittivity is from r²SCAN in VASP.", "check_against_measurements": {"summary": "This method failed its check, against internal photoemission from one group on 12 channels and photoemission from seven groups on silicon. Between channels, a change in the insulator's conduction edge over the channel's valence edge was 0.68 eV off (root mean square), where 0.5 was allowed and predicting no change gives 0.70. A change of insulator was 0.69 eV off for electrons, against 0.64, and 0.87 for holes, against 0.92. Without silica, both were about twice as far off as predicting no change. Against internal photoemission, the conduction edges of insulators other than silica lay 0.5 eV too low on silicon, on average, and 0.5 eV too high on germanium. Barriers for holes were 0.7 eV too high on average, and Al₂O₃'s and HfO₂'s on silicon 0.9 to 2.3 eV too high. Nine of the alloy channels weren't compared, SiGe among them. The channel's gap, which the barrier for electrons subtracts, is unchecked, as are the density, the permittivity and the bonds.", "properties": {}}, "caveats": ["By our own rule, a cell is partly crystallised if its cations' strongest Bragg peak is over half a perfect crystal's. Glassy ones have 0.15 to 0.4 of it, and some lie between.", "The hybrid's gaps of these glasses can miss those of real films by about 2 eV either way. Silica's is 9.9 eV against a measured 8.9 (Afanas'ev and Stesmans, 2000)."], "quench_ps": 13.8, "partly_crystallised": false, "density_g_cm3": 5.141, "optical_permittivity_zz": 4.107, "gap_ev": {"r2scan": 3.865, "hse06": 4.931, "dielectric_dependent_pbe0": 5.636, "dielectric_dependent_pbe0_with_vibrations": 5.341}, "cations": {"Ta": {"anions_around": 6.0, "median_bond_angstrom": 1.994}, "Zr": {"anions_around": 6.355, "median_bond_angstrom": 2.115}}, "largest_force_left_ev_angstrom": 0.065, "structure_from_learned_potential": {"lattice_angstrom": [[11.512, 0.0, 0.0], [0.0, 11.512, 0.0], [0.0, 0.0, 11.512]], "sites_fractional": [["Zr", 0.1146, 0.1438, 0.6247], ["O", 0.0256, 0.012, 0.5438], ["O", 0.5593, 0.5157, 0.5453], ["Zr", 0.3043, 0.5167, 0.5716], ["O", 0.5778, 0.0274, 0.8995], ["O", 0.0152, 0.4647, 0.3299], ["O", 0.9365, 0.4001, 0.7518], ["O", 0.7876, 0.4795, 0.937], ["O", 0.8355, 0.6034, 0.4318], ["O", 0.6545, 0.3104, 0.854], ["O", 0.3019, 0.0732, 0.3442], ["O", 0.8962, 0.8429, 0.5412], ["O", 0.8672, 0.3269, 0.1492], ["O", 0.4591, 0.8549, 0.3998], ["Zr", 0.3738, 0.0126, 0.1774], ["Ta", 0.9683, 0.6305, 0.3377], ["Zr", 0.8154, 0.7927, 0.1547], ["O", 0.365, 0.423, 0.2102], ["Zr", 0.3068, 0.6244, 0.9787], ["Zr", 0.8613, 0.0008, 0.6266], ["O", 0.6912, 0.3519, 0.628], ["Zr", 0.7713, 0.7292, 0.5832], ["Zr", 0.5051, 0.7084, 0.7552], ["O", 0.6129, 0.5353, 0.3427], ["O", 0.2158, 0.1077, 0.1513], ["O", 0.6757, 0.7792, 0.4178], ["O", 0.9082, 0.9551, 0.8041], ["Zr", 0.5955, 0.0172, 0.6609], ["O", 0.274, 0.9563, 0.0001], ["O", 0.3988, 0.3634, 0.5939], ["O", 0.2755, 0.8628, 0.2171], ["O", 0.2838, 0.079, 0.6105], ["Zr", 0.5158, 0.1963, 0.9083], ["Zr", 0.8693, 0.558, 0.8034], ["O", 0.1887, 0.2869, 0.6994], ["Zr", 0.2649, 0.7163, 0.3569], ["O", 0.5914, 0.7259, 0.6066], ["O", 0.9486, 0.1636, 0.6949], ["O", 0.4693, 0.5989, 0.0412], ["Zr", 0.3491, 0.9771, 0.4775], ["Ta", 0.9341, 0.3195, 0.293], ["O", 0.3726, 0.7561, 0.8749], ["Ta", 0.2279, 0.1333, 0.9688], ["Zr", 0.5292, 0.6744, 0.4369], ["Zr", 0.6219, 0.9447, 0.3808], ["Zr", 0.8002, 0.2731, 0.7447], ["O", 0.1167, 0.2963, 0.2402], ["Zr", 0.7795, 0.8361, 0.8619], ["O", 0.9845, 0.8147, 0.0837], ["O", 0.3531, 0.1053, 0.8468], ["Zr", 0.5042, 0.5207, 0.2019], ["Zr", 0.1275, 0.4262, 0.8049], ["Zr", 0.6362, 0.0107, 0.0921], ["O", 0.1472, 0.1985, 0.4575], ["Zr", 0.1979, 0.4589, 0.2422], ["O", 0.7422, 0.1115, 0.711], ["O", 0.8614, 0.2255, 0.9143], ["O", 0.4284, 0.3314, 0.8226], ["O", 0.8122, 0.3462, 0.3954], ["O", 0.5113, 0.0399, 0.509], ["O", 0.0674, 0.0486, 0.0167], ["O", 0.414, 0.5651, 0.7092], ["O", 0.8609, 0.7242, 0.7453], ["O", 0.9642, 0.1628, 0.3211], ["O", 0.3942, 0.1543, 0.045], ["O", 0.2144, 0.8641, 0.4549], ["O", 0.5221, 0.164, 0.7172], ["O", 0.7274, 0.0117, 0.5074], ["O", 0.6093, 0.5612, 0.8123], ["Zr", 0.0379, 0.6395, 0.0528], ["O", 0.1598, 0.5134, 0.6579], ["O", 0.2481, 0.5255, 0.398], ["O", 0.4199, 0.6559, 0.286], ["O", 0.1714, 0.5203, 0.0794], ["O", 0.9095, 0.6168, 0.1767], ["O", 0.9206, 0.7944, 0.3097], ["O", 0.261, 0.5084, 0.8703], ["O", 0.7865, 0.5567, 0.6331], ["O", 0.6302, 0.4464, 0.0914], ["O", 0.6735, 0.6927, 0.141], ["O", 0.0246, 0.5635, 0.8895], ["O", 0.7264, 0.9327, 0.2323], ["O", 0.7237, 0.8854, 0.6939], ["O", 0.8236, 0.6934, 0.963], ["O", 0.4736, 0.8986, 0.7266], ["Zr", 0.542, 0.4302, 0.7137], ["Zr", 0.975, 0.0932, 0.8777], ["O", 0.1788, 0.7427, 0.0209], ["O", 0.3602, 0.6774, 0.5113], ["O", 0.0726, 0.7, 0.4482], ["O", 0.166, 0.2777, 0.9389], ["Zr", 0.7187, 0.4679, 0.4886], ["O", 0.4886, 0.9167, 0.0687], ["Zr", 0.0331, 0.8742, 0.4298], ["Zr", 0.7456, 0.3281, 0.021], ["Zr", 0.6581, 0.6058, 0.9912], ["Ta", 0.1354, 0.1383, 0.3052], ["O", 0.5353, 0.0439, 0.2468], ["O", 0.1347, 0.0889, 0.8106], ["O", 0.775, 0.9214, 0.0205], ["O", 0.6149, 0.7676, 0.8881], ["Zr", 0.3593, 0.2255, 0.6909], ["O", 0.6401, 0.1863, 0.0543], ["O", 0.0784, 0.9766, 0.2831], ["Zr", 0.1353, 0.9019, 0.1101], ["Zr", 0.4225, 0.9285, 0.8995], ["O", 0.1308, 0.6515, 0.2452]]}, "structure_after_r2scan": {"lattice_angstrom": [[11.549, 0.159, -0.096], [0.159, 11.562, 0.144], [-0.096, 0.144, 11.383]], "sites_fractional": [["Zr", 0.1136, 0.1423, 0.6256], ["O", 0.0244, 0.0122, 0.545], ["O", 0.5624, 0.5218, 0.548], ["Zr", 0.3005, 0.5246, 0.5742], ["O", 0.5756, 0.0256, 0.8954], ["O", 0.0232, 0.4657, 0.3305], ["O", 0.9352, 0.3974, 0.756], ["O", 0.7845, 0.4762, 0.9389], ["O", 0.8434, 0.6039, 0.4365], ["O", 0.6507, 0.3123, 0.8515], ["O", 0.3005, 0.0642, 0.3484], ["O", 0.8975, 0.8441, 0.5429], ["O", 0.8665, 0.3358, 0.1511], ["O", 0.4606, 0.8568, 0.3957], ["Zr", 0.3739, 0.0079, 0.1798], ["Ta", 0.9745, 0.6311, 0.3429], ["Zr", 0.8145, 0.7894, 0.156], ["O", 0.3711, 0.4197, 0.2201], ["Zr", 0.3049, 0.6241, 0.9736], ["Zr", 0.8607, 0.0015, 0.6256], ["O", 0.6916, 0.3533, 0.6261], ["Zr", 0.7726, 0.7309, 0.5824], ["Zr", 0.5028, 0.7099, 0.7521], ["O", 0.6179, 0.5363, 0.3441], ["O", 0.219, 0.1085, 0.1504], ["O", 0.677, 0.7777, 0.4164], ["O", 0.9074, 0.9516, 0.806], ["Zr", 0.5953, 0.0213, 0.6604], ["O", 0.2741, 0.9551, 0.9993], ["O", 0.3958, 0.3714, 0.5904], ["O", 0.2752, 0.8571, 0.2167], ["O", 0.2842, 0.0817, 0.6109], ["Zr", 0.5136, 0.1965, 0.9053], ["Zr", 0.8676, 0.5559, 0.8071], ["O", 0.1847, 0.2854, 0.696], ["Zr", 0.2644, 0.7197, 0.3534], ["O", 0.5927, 0.7301, 0.6067], ["O", 0.9466, 0.1623, 0.6953], ["O", 0.4673, 0.5983, 0.0419], ["Zr", 0.3505, 0.9688, 0.4895], ["Ta", 0.9407, 0.3227, 0.2936], ["O", 0.3711, 0.7589, 0.8709], ["Ta", 0.2285, 0.1314, 0.9667], ["Zr", 0.5299, 0.6767, 0.4369], ["Zr", 0.6215, 0.9454, 0.3797], ["Zr", 0.8004, 0.2721, 0.7451], ["O", 0.1211, 0.2961, 0.2405], ["Zr", 0.7789, 0.8341, 0.8614], ["O", 0.9829, 0.8148, 0.0819], ["O", 0.352, 0.1073, 0.8436], ["Zr", 0.505, 0.5186, 0.2049], ["Zr", 0.1254, 0.4246, 0.8053], ["Zr", 0.6331, 0.0088, 0.0896], ["O", 0.1441, 0.1967, 0.4563], ["Zr", 0.2033, 0.457, 0.2455], ["O", 0.7413, 0.1132, 0.7094], ["O", 0.8581, 0.2195, 0.9178], ["O", 0.4239, 0.3316, 0.8196], ["O", 0.8261, 0.3494, 0.4036], ["O", 0.5099, 0.039, 0.5061], ["O", 0.0682, 0.0479, 0.0198], ["O", 0.4121, 0.5676, 0.7117], ["O", 0.8611, 0.7228, 0.747], ["O", 0.9668, 0.163, 0.3129], ["O", 0.3957, 0.1478, 0.0438], ["O", 0.2146, 0.8652, 0.456], ["O", 0.5205, 0.1688, 0.713], ["O", 0.727, 0.0152, 0.5038], ["O", 0.6054, 0.562, 0.8141], ["Zr", 0.0377, 0.6413, 0.0542], ["O", 0.1554, 0.5142, 0.6573], ["O", 0.25, 0.5302, 0.399], ["O", 0.4199, 0.6539, 0.2872], ["O", 0.1773, 0.5223, 0.0825], ["O", 0.9117, 0.6192, 0.18], ["O", 0.9219, 0.7948, 0.3114], ["O", 0.2584, 0.5073, 0.8699], ["O", 0.7837, 0.5587, 0.6366], ["O", 0.6297, 0.4447, 0.0942], ["O", 0.6735, 0.6926, 0.1408], ["O", 0.0238, 0.5589, 0.8932], ["O", 0.7244, 0.9297, 0.2318], ["O", 0.7232, 0.8877, 0.6924], ["O", 0.823, 0.6886, 0.9651], ["O", 0.4686, 0.9034, 0.7194], ["Zr", 0.5421, 0.432, 0.7141], ["Zr", 0.9724, 0.0884, 0.8786], ["O", 0.1758, 0.7429, 0.0132], ["O", 0.3613, 0.6832, 0.5111], ["O", 0.0797, 0.701, 0.4508], ["O", 0.1659, 0.2774, 0.9363], ["Zr", 0.7241, 0.4702, 0.4885], ["O", 0.4884, 0.9138, 0.0695], ["Zr", 0.0335, 0.8757, 0.4314], ["Zr", 0.7424, 0.3258, 0.0229], ["Zr", 0.6572, 0.6051, 0.993], ["Ta", 0.1374, 0.1348, 0.3035], ["O", 0.5339, 0.0452, 0.2437], ["O", 0.1335, 0.0854, 0.8126], ["O", 0.7716, 0.9176, 0.0192], ["O", 0.613, 0.7685, 0.8858], ["Zr", 0.3569, 0.2306, 0.6843], ["O", 0.6394, 0.184, 0.0514], ["O", 0.0798, 0.9751, 0.2806], ["Zr", 0.1344, 0.8969, 0.1072], ["Zr", 0.4218, 0.9276, 0.8971], ["O", 0.1294, 0.6562, 0.2419]]}, "run_times": ["r²SCAN and HSE06 on the channel's crystal in our DFT code (8 atoms): 41 s on 16 vCPUs (AMD EPYC).", "melt, quench and vibrations of the glass with PET-MAD, 6 runs (107 atoms): 2,308 to 2,404 s each on 4 vCPUs (AMD EPYC).", "r²SCAN relaxation of the glass in our DFT code, 6 runs (107 atoms): 113 to 614 s each on 16 vCPUs (AMD EPYC, Intel Xeon).", "levels of the glass in our DFT code, once with HSE06 and twice with dielectric-dependent PBE0, 6 runs (107 atoms): 336 to 632 s each on 16 vCPUs (AMD EPYC, Intel Xeon).", "melt and quench of the insulator on the channel with PET-MAD, 10 runs (225 atoms): 626 to 1,430 s each on 16 vCPUs (AMD EPYC, Intel Xeon).", "r²SCAN relaxation of the stack in our DFT code, 10 runs (225 atoms): 174 to 459 s each on 16 vCPUs (AMD EPYC, Intel Xeon)."]}